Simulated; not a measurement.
{"formula": "Li2AmO3", "space_group": "Cmmm", "property": "band gap", "method": {"name": "HSE06, without phonons or spin–orbit coupling", "program": "our DFT code", "known_error": "We have no test on such magnets, and in our tests on four magnetic dioxides of actinides HSE06 missed the measured gap by 0.3 eV on average."}, "notes": ["The least direct gap is taken within one spin.", "With americium this gap may depend on the code: in our one test, of its diiodide, VASP's was 0.4 eV narrower than our DFT code's.", "HSE06 with spin–orbit coupling isn't set up here for magnets.", "Spin–orbit coupling, which is left out, splits a partly filled f shell, and may change this gap markedly.", "Coordinates of k are in the reciprocal axes of the conventional cell.", "The remaining notes are on the crystal's structure and ground state.", "Nearly all the compounds of Am from which the hull is built are copies of like elements' compounds, so a missing competing phase is likelier than usual.", "A partly filled 5f shell has several states in r²SCAN, and a calculation can end in one that is up to 0.1 eV per atom above the lowest, with another gap and another ranking of the magnetic orders. In our tests against measurement, r²SCAN bound trivalent americium too weakly, by about 0.8 eV for each Am atom, and tetravalent by 0.4. So it can make americium divalent where it really isn't.", "r²SCAN can give a metal moments that are too large, or that the real one lacks, and can choose the wrong order."], "caution": "The crystal's structure or ground state is in some doubt; see the notes after the results.", "structure": {"cell": {"a": 4.432, "b": 9.464, "c": 3.49}, "sites": [["Li", "4i", 0, 0.1549, 0], ["Am", "2c", 0.5, 0, 0.5], ["O", "2d", 0, 0, 0.5], ["O", "4i", 0, 0.3561, 0]], "relaxed_in": "r²SCAN", "starting_structure": "a guess, made by putting other elements into another crystal's structure, with its cell estimated from like compounds, by learned potentials and a fit to DFT's volumes"}, "values": {"band_gap_eV": 1.07, "gap_type": "indirect", "valence_top_at": "zone-boundary point k = (0, 1, 0)", "conduction_bottom_at": "zone-boundary point k = (0.5, 0.5, 0.5)", "least_direct_gap_eV": 1.78, "least_direct_gap_at": "zone-boundary point k = (0.5, 0.5, 0)", "band_gap_with_spin_orbit_eV": null}, "ground_state": {"method": "r²SCAN", "program": "our DFT code", "energy_above_hull_meV_per_atom": 14, "band_gap_eV": 0.0, "band_gap_with_spin_orbit_eV": 0.0, "magnetic_order": "ferromagnetic", "kind_of_order_is_decided_in_this_method": false}, "notes_on_the_results": {"notes": ["Both edges belong to the majority spin.", "The structure was relaxed as a metal's, since r²SCAN leaves it no gap.", "The remaining notes are on the crystal's structure and ground state.", "The ground state's moments on americium are the spins alone, without the orbital moments that spin–orbit coupling brings. The real moments on americium, and their order, may be quite different, or they may vanish.", "The magnetic order is undecided, since the lowest states are too close to rank with confidence.", "r²SCAN puts the filled 5f levels of americium too high and the empty ones too low, which can close a gap, and then makes its magnetic order unreliable. Such salts are usually insulators, so the real crystal may well have a gap."]}, "run_times": {"this_property": ["Our DFT code, HSE06 single point with band energies (6 atoms, 256 k-points, bands at 5 k-points, spin-polarised): 3.7 min on 16 vCPUs (Intel Xeon).", "Our DFT code, PBEsol+U single point, 2 runs (6 atoms, 36 k-points, spin-polarised): 3 to 4 s each on 4 vCPUs.", "Our DFT code, PBEsol+U search for the lowest filling of the orbitals (6 atoms, 36 k-points, spin-polarised, light settings): 3 s on 4 vCPUs (Intel Xeon).", "Our DFT code, HSE06 single point with band energies, with its SCF unconverged, 2 runs (6 atoms, 256 k-points, bands at 5 k-points, spin-polarised): 25 to 54 s each on 16 vCPUs (Intel Xeon).", "Together these used 80 vCPU-minutes."]}}